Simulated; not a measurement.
{"formula": "Ba2HfZrS6", "space_group": "Fm-3m", "property": "electric field gradients and quadrupole couplings", "method": {"name": "r²SCAN+rVV10", "program": "dft", "known_error": "In our tests on 74 crystals, 83 quadrupole couplings of various elements lay typically 10% from the measured ones, and within 25% four times in five, though small ones can be far off."}, "notes": ["The gradients are for atoms at rest. Vzz is the tensor's principal value of largest size. A coupling is the size of eQVzz/h, for the isotope's tabulated quadrupole moment Q (Stone, IAEA, INDC(NDS)-0833, 2021).", "Spin–orbit coupling is left out, which can move the gradients at and beside Hf. In our tests it moved some heavy elements' by next to nothing, and Bi's in Bi₂Se₃ by over half."], "caution": "The crystal's structure or ground state is in some doubt; see the notes after the results.", "values": {"sites": {"Ba": {"Vzz_1e21_V_per_m2": 0.0}, "Hf": {"Vzz_1e21_V_per_m2": 0.0}, "Zr": {"Vzz_1e21_V_per_m2": 0.0}, "S": {"Vzz_1e21_V_per_m2": 0.8, "asymmetry": 0.0, "Vzz_axis": "along ⟨100⟩ (along its bonds to Hf and Zr)", "isotope": "33S", "quadrupole_coupling_size_MHz": 1.34, "highest_NQR_line_MHz": 0.672}}}, "structure": {"cell": {"a": 9.99}, "sites": [["Ba", "8c", 0.25, 0.25, 0.25], ["Hf", "4a", 0, 0, 0], ["Zr", "4b", 0.5, 0.5, 0.5], ["S", "24e", 0.249, 0, 0]], "relaxed_in": "r²SCAN+rVV10", "starting_structure": "a calculated one from the Alexandria database"}, "ground_state": {"method": "r²SCAN+rVV10", "program": "dft", "energy_above_hull_meV_per_atom": 32, "magnetic_order": "none"}, "notes_on_the_results": {"notes": ["Among the atoms of S, Vzz lies along 3 different directions.", "By Löwdin's projections, S's p orbital along the axis of Vzz holds 1.54 electrons, and the two across it 1.62 each on average. These counts move charge from anions to cations, so they compare only between sites with like neighbours, and to about 0.03 electron. In our tests an imbalance of under 0.2 electron followed the gradient poorly.", "The remaining notes are on the crystal's structure and ground state.", "At its size, the gap in r²SCAN+rVV10 is typically 20 to 40% too narrow, by our tests, and can be under half the real one."]}, "run_times": {"this_property": ["r²SCAN+rVV10 single point with electric field gradients (10 atoms, 6×6×6 k-mesh): 15 s on 4 vCPUs (AMD EPYC).", "r²SCAN+rVV10 single point (10 atoms, 6×6×6 k-mesh): 16 s on 4 vCPUs (AMD EPYC).", "Together these used 2.1 vCPU-minutes."]}}